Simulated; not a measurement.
{"formula": "Sr2ZnF6", "space_group": "Cmce", "property": "surface energy and band edges", "of": {"face": "(0 1 0)", "terminations": ["F, with Zn at 0.66 Å beneath it as cut", "F, with Sr at 0.70 Å beneath it as cut"]}, "method": {"name": "r²SCAN on a slab, with HSE06 for the band edges that are marked so", "program": "dft", "known_error": "In our tests on ten faces, ionisation energies were on average 0.4 eV off in HSE06 and 0.8 in r²SCAN, and up to 1.1 and 1.7 too low (MgO), and seven faces' affinities 0.3 and 0.4 eV off on average, and up to 0.9 and 1.2; the surface energy is untested."}, "notes": ["The band edges are the crystal's own, and leave out the face's states in the gap, which either side may hold.", "The cut breaks 12.7 Sr–F (2.73 Å) and 6.3 Zn–F (1.92 Å) bonds per nm², for the two new faces together.", "The slab's two sides differ, so its energy and stress are their means, and any pair of numbers is in the order of the terminations.", "The slab is bare and stoichiometric. A learned potential (PET-OMat) chose its cut and starting positions, from which r²SCAN relaxed it, with its middle held. A reconstruction may have been missed.", "The remaining notes are on the crystal's structure and ground state.", "The gap of a halide in r²SCAN is typically 25 to 35% too narrow, by our tests."], "caution": "Some of these results are doubtful; see the notes after them.", "values": {"mean_surface_energy_J_per_m2": null, "ionisation_energy_eV": [7.08, 6.97], "electron_affinity_eV": [1.53, 1.42], "ionisation_energy_hse06_eV": [8.31, 8.31], "electron_affinity_hse06_eV": [1.06, 1.06], "empty_surface_states_below_conduction_bottom_eV": 1.19, "mean_tensile_surface_stress_averaged_over_directions_N_per_m": 1.6, "outer_atoms_move_out_from_slab_middle_A": [{"F": -0.42}, {"F": 0.01}]}, "structure": {"cell": {"a": 5.466, "b": 15.97, "c": 5.764}, "sites": [["Sr", "8f", 0, 0.1586, 0.4989], ["Zn", "4a", 0, 0, 0], ["F", "8e", 0.25, 0.0414, 0.25], ["F", "8e", 0.25, 0.2428, 0.25], ["F", "8f", 0, 0.1147, 0.8986]], "relaxed_in": "r²SCAN", "starting_structure": "a calculated one from the Alexandria database", "slab": {"atoms": 54, "thickness_A": 24.0, "surface_cell": {"a": 5.47, "b": 5.76, "gamma": 90.0}}}, "ground_state": {"method": "r²SCAN", "program": "dft", "energy_above_hull_meV_per_atom": 31, "magnetic_order": "none"}, "notes_on_the_results": {"notes": ["Relaxed in a learned potential, the crystal would itself distort in this face's cell. That may have lowered the surface energy by up to 0.11 J/m², so it isn't given as a value. The slab's free planes may have distorted too, so its other values are less sure."]}, "run_times": {"this_property": ["The learned potential PET-OMat, first guess at the structure, which DFT may not use (18 atoms): 12 s on 4 vCPUs (AMD EPYC).", "The learned potential PET-OMat, screening and relaxations of candidate slabs, 4 runs (at most 128 atoms): from 2.8 min (1 face) to 13 min (13 faces) on 16 vCPUs, summing to 22 min.", "r²SCAN single point, 13 runs: from 18 s (72 atoms, 3 k-points, cell with vacuum) to 6.4 min (108 atoms, 40 k-points, cell with vacuum) on 16 vCPUs (AMD EPYC), summing to 18 min.", "r²SCAN single point, 5 runs: from 13 s (18 atoms, 4×4×4 k-mesh) to 45 s (36 atoms, 16 k-points, cell with vacuum) on 4 vCPUs (AMD EPYC), summing to 2.0 min.", "r²SCAN relaxation in a fixed cell, 6 runs (cell with vacuum): from 14 s (36 atoms, 9 k-points, 6 steps) to 2.5 min (126 atoms, 4 k-points, 8 steps) on 16 vCPUs, summing to 7.0 min.", "r²SCAN single point with band energies, 3 runs (cell with vacuum): from 78 s (54 atoms, 16 k-points, bands at 28 k-points) to 3.6 min (126 atoms, 6 k-points, bands at 17 k-points) on 16 vCPUs, summing to 8.2 min.", "r²SCAN single point with band energies (18 atoms, 36 k-points, bands at 1 k-point): 10 s on 4 vCPUs (AMD EPYC).", "HSE06 single point with band energies (18 atoms, 36 k-points, bands at 1 k-point): 16 s on 16 vCPUs (AMD EPYC).", "HSE06 single point with band energies (18 atoms, 36 k-points, bands at 1 k-point): 27 s on 16 vCPUs (AMD EPYC).", "HSE06 single point, 3 runs (cell with vacuum): from 45 s (36 atoms, 9 k-points) to 77 s (72 atoms, 3 k-points) on 16 vCPUs (AMD EPYC), summing to 3.2 min.", "Together these used 16 vCPU-hours.", "These runs were for 4 cuts of its faces together."]}}